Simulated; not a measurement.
{"formula": "GaTe", "space_group": "C2/m", "property": "point defect", "of": {"defect": "As on Te's site", "site": ["Te", "4i", 0.3395, 0, 0.3249]}, "method": {"name": "r²SCAN+rVV10 supercell at one k-point, searched from several starting structures in PBEsol, corrected for its size, and set against HSE06's band edges", "program": "VASP 6.6.1, with our DFT code for the band edges and the permittivity, and pydefect 0.10.1 for the correction", "known_error": "Twenty-four acceptors' levels were 0.26 eV from measured ones on average, and mostly too deep; formation energies were 0.5 eV off for Schottky and Frenkel pairs, nearly all in halides, and a like calculation of neutral oxygen vacancies was 0.8 eV off."}, "notes": ["Charges from +1 to −1 were calculated, in a supercell of 48 atoms whose images lie 10.7 Å apart. There, at one mean-value k-point, away from Γ, VASP relaxed nine defect structures with PBEsol, and then, with r²SCAN+rVV10, the best at each charge that the defect held. A relaxation stops, often at its first step in the second functional, once it is predicted to gain under 4 meV more in the first or 8 meV in the second, and that gain is counted. One that runs out of steps may have up to 50 meV left. The size correction (after Kumagai and Oba) uses a static permittivity of 7.7 to 12.3 by axis. Of three sites it is on the one that is lowest at a charge of −1, by 0.13 and 0.13 eV in PBEsol. Its other charges were started only there, and on another site its levels may differ.", "Only the nearest neighbours are listed, so longer bonds may be left out.", "The remaining notes are on the crystal's structure and ground state.", "The gap in r²SCAN+rVV10 is typically 20 to 30% too narrow, by our tests."], "caution": "Some of these results are doubtful; see the notes after them.", "values": {"host_band_gap_eV": 1.68, "stable_charges": [0, -1], "transition_levels": [{"charges": "0/-1", "above_valence_band_eV": 0.05, "below_conduction_band_eV": 1.63, "kind": "shallow acceptor"}], "formation_energy_with_fermi_level_at_valence_band_top_eV": {"0": 1.08, "-1": 1.13}, "formation_energy_with_fermi_level_in_mid_gap_eV": 0.29, "growth_for_these_energies": {"favours_the_defect": "most", "chemical_potentials_from_elements_at_0_K_eV": {"As": -0.3, "Te": -0.25}, "in_equilibrium_with": ["solid GaAs from the Materials Project"]}}, "structure": {"cell": {"a": 17.595, "b": 4.084, "c": 10.543, "beta": 105.3}, "sites": [["Ga", "4i", 0.0629, 0, 0.0824], ["Ga", "4i", 0.2604, 0, 0.6986], ["Ga", "4i", 0.3623, 0, 0.583], ["Te", "4i", 0.0409, 0, 0.3253], ["Te", "4i", 0.3395, 0, 0.3249], ["Te", "4i", 0.345, 0, 0.9482]], "relaxed_in": "r²SCAN+rVV10", "starting_structure": "a measured one from the Crystallography Open Database"}, "ground_state": {"method": "r²SCAN+rVV10", "program": "our DFT code", "energy_above_hull_meV_per_atom": 0, "magnetic_order": "none"}, "notes_on_the_results": {"notes": ["Aligned by the mean electrostatic potential, HSE06's valence-band top lies 0.16 eV below r²SCAN+rVV10's, and its conduction-band bottom 0.24 eV above r²SCAN+rVV10's, whose gap is 1.28 eV with the supercell's settings. These values leave out spin–orbit coupling, which narrows the ground state's gap by 0.05 eV. Unless it is said below, a deep level stays put while those edges move, so its depth changes by that edge's shift.", "The level (0/−1) is shallow: no deeper state of its hole was found by a search that began in PBEsol, and a hydrogen-like model with a calculated band mass of 0.41 free-electron masses binds it by roughly 0.051 eV.", "At a charge of −1, it has 3 Ga at 2.45 Å, where Te had 3 Ga at 2.66 Å.", "With the Fermi level at the valence-band top, the formation energy is 1.32 eV at a charge of +1. By these runs that charge is never stable, and in a larger cell the defect may not keep it.", "With the Fermi level less than 0.55 eV below the conduction-band bottom its energy is below zero, so it would form until it had pushed the Fermi level back."]}, "run_times": {"this_property": ["Our DFT code, r²SCAN single point, 2 runs (12 atoms): 7 s (36 k-points) and 12 s (120 k-points) on 4 vCPUs (AMD EPYC).", "Our DFT code, r²SCAN single point with band energies (12 atoms, 36 k-points, bands at 63 k-points): 13 s on 16 vCPUs (AMD EPYC).", "Our DFT code, r²SCAN single point with band energies, 4 runs (12 atoms): from 7 s (36 k-points, bands at 11 k-points) to 15 s (60 k-points, bands at 4 k-points) on 4 vCPUs (AMD EPYC), summing to 44 s.", "Our DFT code, HSE06 single point with band energies (12 atoms, 60 k-points, bands at 5 k-points): 2.7 min on 32 vCPUs (AMD EPYC).", "Our DFT code, r²SCAN DFPT Γ-point phonons, permittivity and Born charges with their ground state (12 atoms, 60 k-points, further k-points of its own for the field's response): 3.0 min on 16 vCPUs (AMD EPYC).", "pydefect, finite-size charge corrections, 8 runs: 1 to 3 s each on 4 vCPUs (AMD EPYC), summing to 18 s.", "Its runs, timed or not, include those on the perfect crystal, and any on an element, but not those behind its hull of competing phases."]}}